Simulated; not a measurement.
{"formula": "InVO4", "space_group": "P2/c", "property": "doping limits", "method": {"name": "r²SCAN supercells of the charged native defects, at one k-point, corrected for their size, and set against HSE06's band edges", "program": "VASP 6.6.1, with our DFT code for the band edges and the permittivity, and pydefect 0.10.1 for the correction", "known_error": "Where two crystals' limits differed by 0.75 eV or more, the one with the lower value had reached the higher measured carrier density in 26 of 26 p-type pairs, mostly against three oxides, and 36 of 47 n-type ones, and in wide gaps the limits can be too hopeful by 0.7 eV or more."}, "notes": ["The limits are from vacancies of In, V and O; interstitial In, V and O; the antisites O on V, O on In, V on O, V on In, In on O and In on V. Net charges are in brackets, with any spin. With its electrons paired, each is taken at its usual charges, or, if it has none, at growing charges of both signs, up to one that is too great for it, and beyond 4 only as far as its ions' full charges lead. Unpaired electrons are tried where one of those states has a level for them. A listed state needn't be the defect's stable one anywhere in the gap, and at a high charge may include carriers that the host traps beside it. The supercell has 96 atoms, and its images lie 11.0 Å apart. There, at one mean-value k-point, away from Γ, VASP relaxed 106 defect structures with PBEsol, and then, with r²SCAN, each defect's best at each charge that it held. A relaxation stops, often at its first step in the second functional, once it is predicted to gain under 4 meV more in the first or 8 meV in the second, and that gain is counted. One that runs out of steps may have up to 50 meV left. The size correction (after Kumagai and Oba) uses a static permittivity of 19 to 47 by axis.", "A limit is the Fermi level at which the first of these native defects costs nothing, and says nothing of whether a dopant dissolves or is shallow.", "The remaining notes are on the crystal's structure and ground state.", "A real form can lie above another if it is made at high pressure or temperature. DFT can also misrank two forms, as r²SCAN puts rutile above anatase, and hcp Co above bcc.", "The gap in r²SCAN is typically 20 to 30% too narrow, by our tests."], "caution": "Some of these results are doubtful; see the notes after them.", "values": {"host_band_gap_eV": 3.04, "p_type_limit_above_valence_band_eV": 1.7, "n_type_limit_below_conduction_band_eV": -0.15, "growth_for_these_limits": "the best for each doping"}, "structure": {"cell": {"a": 4.737, "b": 5.632, "c": 4.942, "beta": 92.15}, "sites": [["In", "2e", 0, 0.2005, 0.25], ["V", "2f", 0.5, 0.6809, 0.25], ["O", "4g", 0.2515, 0.1235, 0.611], ["O", "4g", 0.2897, 0.4032, 0.0441]], "relaxed_in": "r²SCAN", "starting_structure": "a calculated one from the Materials Project"}, "ground_state": {"method": "r²SCAN", "program": "our DFT code", "energy_above_hull_meV_per_atom": 57, "magnetic_order": "none"}, "notes_on_the_results": {"notes": ["Aligned by the mean electrostatic potential, HSE06's valence-band top lies 0.66 eV below r²SCAN's, and its conduction-band bottom 0.43 eV above r²SCAN's, whose gap is 1.94 eV with the supercell's settings. HSE06 can make a gap this wide too narrow, and both limits too hopeful. In our tests the limits were up to 0.7 eV too hopeful in main-group oxides and nitrides, and the gaps fell shortest in salts, while those of titanates and a tantalate were about right. The chemical potentials are bounded by the crystal's competing phases, calculated in our DFT code with r²SCAN at 0 K, and by O₂ at 1000 K and 1 bar, with free energies from CODATA and the NIST-JANAF tables. Any lower form of its own formula is ignored. These energies put the crystal 12 meV per atom above its competing phases of other formulas, which is within the functional's error, so it is taken as level with them, which narrows the chemical potentials' range or fixes them.", "p-type limit: 1.70 eV, counted from the valence-band top into the gap. With the Fermi level there, V on In (2+) costs nothing. This is with chemical potentials, counted from the elements at 0 K, of −2.98 eV for In, −6.04 eV for V and −1.10 eV for O, in equilibrium with O₂ gas at 1000 K and 1 bar, solid In₂O₃ from the Materials Project and solid InV₃O₉ from Alexandria. The limit depends on how stable solid InV₃O₉ really is, for which only a predicted structure was used.", "In that growth, with the Fermi level at the valence-band top, the formation energies, in the order in which the donors would pin it, are −3.39 eV for V on In (2+), −7.42 eV for interstitial V (5+), −5.63 eV for interstitial V (4+, spin 1/2), −1.28 eV for V on In (+, spin 1/2), −2.55 eV for the O vacancy (2+), −7.61 eV for V on O (7+), −6.32 eV for V on O (6+, spin 1/2), −4.58 eV for V on O (5+, spin 1), −2.74 eV for interstitial In (3+), −3.58 eV for In on O (5+), −2.27 eV for V on O (4+, spin 1/2), −1.79 eV for In on O (4+, spin 1/2), −0.66 eV for interstitial In (2+, spin 1/2), −0.19 eV for V on O (3+, spin 1), −0.13 eV for In on O (3+), 0.31 eV for the O vacancy (+, spin 1/2), 2.06 eV for V on O (2+, spin 1/2), 6.71 eV for O on V (3+, spin 1), 7.24 eV for O on V (2+, spin 1/2), 4.45 eV for O on In (+), 4.82 eV for V on O (+) and 8.10 eV for O on V (+, spin 1). V on In (2+) has 6 O at 1.71 to 2.20 Å, where In had 6 O at 2.08 to 2.30 Å.", "n-type limit: −0.15 eV, counted from the conduction-band bottom into the gap, and so inside the band. Only with the Fermi level there would the In vacancy (3−) cost nothing. In a gap this wide, the error in that edge leaves it open whether n-type doping is hindered. This is with chemical potentials, counted from the elements at 0 K, of −1.98 eV for In, −4.38 eV for V and −1.77 eV for O, in equilibrium with solid In₂O₃ from the Materials Project, solid InV₃O₉ from Alexandria and solid V₆O₁₃ from the Materials Project. The limit depends on how stable solid InV₃O₉ really is, for which only a predicted structure was used.", "In that growth, with the Fermi level at the conduction-band bottom, the formation energies, in the order in which the acceptors would pin it, are 0.44 eV for the In vacancy (3−), 0.72 eV for In on V (2−), 4.38 eV for the V vacancy (5−), 2.46 eV for interstitial O (2−), 5.21 eV for the V vacancy (4−, spin 1/2), 4.22 eV for O on In (3−), 4.24 eV for O on In (2−, spin 1/2), 7.48 eV for O on V (3−), 2.89 eV for In on V (−, spin 1/2), 3.68 eV for interstitial O (−, spin 1/2), 8.18 eV for O on V (2−, spin 1/2), 5.82 eV for O on In (−) and 9.97 eV for O on V (−, spin 1). Around the In vacancy (3−), its 6 nearest O (at first 2.08 to 2.30 Å away) move about 0.05 Å outwards.", "O on In (3+) and O on In (2+) are left out, since each doesn't hold that charge here, and takes electrons from the valence band or from distant atoms. Interstitial In (+), In on O (+), O on V (5−), O on V (4−), O on In (5−), O on In (4−), V on O (−), In on O (−), In on V (4−) and In on V (3−) are left out, since each doesn't hold that charge here, and gives electrons to the conduction band or to distant atoms. Whether a defect holds a charge was tested only in PBEsol or r²SCAN, so a state that is left out might be held with the Fermi level between r²SCAN's band edge and HSE06's. The n-type limit lies beyond r²SCAN's own band edge, so such a state could pin the Fermi level sooner. A hole or an electron in a wide orbital that is made of a band's own states is taken to move with that band's edge from r²SCAN to HSE06. The formation energies above include that change, which is 0.43 eV for the O vacancy (+, spin 1/2).", "The remaining notes are on the crystal's structure and ground state.", "The crystal lies 57 meV per atom above another structure of this formula, a measured one (COD 2106117) in space group Cmcm."]}, "run_times": {"this_property": ["Our DFT code, r²SCAN single point (12 atoms, 72 k-points): 10 s on 4 vCPUs (AMD EPYC).", "Our DFT code, HSE06 single point with band energies (12 atoms, 72 k-points, bands at 2 k-points): 41 s on 16 vCPUs (AMD EPYC).", "Our DFT code, r²SCAN single point with band energies (12 atoms, 160 k-points, bands at 4 k-points): 9 s on 4 vCPUs (AMD EPYC).", "Our DFT code, r²SCAN DFPT Γ-point phonons, permittivity and Born charges with their ground state (12 atoms, 108 k-points, further k-points of its own for the field's response): 29 s on 16 vCPUs (AMD EPYC).", "pydefect, finite-size charge corrections, 148 runs: 1 to 4 s each on 4 vCPUs, summing to 5.2 min.", "Its runs, timed or not, include those on the perfect crystal, and any on an element, but not those behind its hull of competing phases."]}}